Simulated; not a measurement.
{"formula": "Sc6Ru5Ag", "space_group": "Immm", "property": "orbital make-up of the electronic states", "method": {"name": "r²SCAN, with Löwdin's projections of the states", "program": "our DFT code", "known_error": "In our tests on 61 crystals, our DFT code and VASP agreed within 0.05 eV on a centre and 1 point on a share nine times in ten, but another choice of orbitals often changes a share by 10 to 60% of itself, and typically moves a centre by 0.1 eV, or by 0.3 for an early metal's d and 0.7 for a metal's p."}, "notes": ["Our DFT code projects the states on free atoms' orbitals, made orthogonal by Löwdin's method, and our own script averages over energy, so counts and shares are approximate.", "A shell's centre is the mean energy of the middle 80% of its filled states, over all its element's atoms, and its marks are the means around their 10% and 90% points. Its count includes its share of the bonds, so a formally empty shell has one too.", "Energies are from the Fermi level, and states are counted down to −12 eV, or −17 for Sc 3d. A shell may have gaps between its marks, so its centre is a mean and needn't be a level. Weight in a distant band can pull a mark far out, and the centre too.", "Densities of states are of both spins, and are converged to about 5%, except beside narrow peaks and in dips. Those at the Fermi level are averaged over about 0.1 eV, so beside a steep edge they take in its tail.", "The rest of the states lies in shells that aren't named, such as most elements' outer s, or in no orbital, as between the atoms. Most metals' empty p shells aren't projected on, so their neighbours' counts and shares take in part of that weight.", "The d shell of Sc is wide enough to take in part of the neighbours' states, so its weight in the filled states and at the Fermi level can be too high."], "values": {"filled_shells": {"Sc 3d": {"electrons_per_atom": 1.8, "centre_eV": -1.84, "lower_mark_eV": -3.5, "upper_mark_eV": -0.4}, "Ru 4d": {"electrons_per_atom": 7.6, "centre_eV": -1.73, "lower_mark_eV": -3.0, "upper_mark_eV": -0.7}, "Ag 4d": {"electrons_per_atom": 9.7, "centre_eV": -5.53, "lower_mark_eV": -5.6, "upper_mark_eV": -5.0}}, "states_at_the_fermi_level_per_eV_per_atom": 0.55, "mean_states_per_eV_per_atom_in_ranges_from_the_fermi_level": {"−1.5 to 0 eV": 1.26, "−0.3 to 0 eV": 0.56, "0 to 0.3 eV": 0.46, "0 to 1.5 eV": 0.39}, "shares_at_the_fermi_level_percent": {"Sc 3d": 43, "Ru 4d": 28, "Ag 4d": 1, "the rest": 28}, "states_at_the_fermi_level_per_eV_per_atom_of_its_element": {"Sc 3d": 0.47, "Ru 4d": 0.37, "Ag 4d": 0.042}}, "structure": {"cell": {"a": 4.56, "b": 6.484, "c": 13.59}, "sites": [["Sc", "4g", 0, 0.2352, 0], ["Sc", "8l", 0, 0.2577, 0.3282], ["Ru", "2b", 0, 0.5, 0.5], ["Ru", "4i", 0, 0, 0.1669], ["Ru", "4j", 0.5, 0, 0.3363], ["Ag", "2c", 0.5, 0.5, 0]], "relaxed_in": "r²SCAN", "starting_structure": "a calculated one from the Alexandria database"}, "ground_state": {"method": "r²SCAN", "program": "our DFT code", "energy_above_hull_meV_per_atom": 0, "magnetic_order": "none"}, "notes_on_the_results": {"notes": ["Within 1.5 eV of the Fermi level the density of states, per eV and atom and averaged over about 0.1 eV, is highest (2.28) at the lower end of that range. Within 1.5 eV of the Fermi level it is lowest (0.21) at +0.65 eV."]}, "run_times": {"this_property": ["Our DFT code, r²SCAN single point with density of states (12 atoms, 8×8×8 k-mesh, 15×15×15 k-mesh for the density of states): 45 s on 16 vCPUs (AMD EPYC)."]}}